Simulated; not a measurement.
{"material": "amorphous Zr₆₃Y₃₇ oxide", "family": "amorphous high-κ oxides", "design": {"base": "Y", "second": "Zr", "second_percent": 63, "third": null, "third_percent": 0, "fourth": null, "fourth_percent": 0, "nitrogen": 0}, "nominal_atomic_percent": {"O": 64.48, "Y": 13.14, "Zr": 22.38}, "method": "One cell of this glass, which learned potentials quenched from the melt and DFT then relaxed. One cell's values scatter about the glass's. Springs kept the hot anions from pairing. So fast a quench leaves more disorder than a real glass has, and the composition may really crystallise or unmix. VASP then calculated the cells in r²SCAN+rVV10 at one k-point, without spin. A cell counts as relaxed if no force is over 0.15 eV/Å. A learned potential proposes how the ions follow a strain or a field, and directions in which it slides are pinned. That can leave one cell's modulus a fifth too high. The moduli are Voigt's averages, an upper bound. Neighbours are counted within 1.32 times the cation's usual distance to its three nearest anions, and their means are over the cations. The mean bond length averages each kind of bond's median. The formation energy is from the elements' crystals and molecules, whose runs had their own cutoff and k-meshes, with no correction. The electrons' responses are plain r²SCAN's. The spectrum is of independent electrons on a finer mesh, with the empty bands raised by HSE06's shift. Tauc's line is fitted where α is 30,000 to 200,000 per cm, and no gap is given where it ends well below the cells' lowest transitions. The index is at 633 nm, from ε∞ in a finite field, with that spectrum's dispersion.", "check_against_measurements": {"summary": "Against measurements on dense films and bulk glasses of oxides and oxynitrides, this method's mean error, and its root-mean-square error in a change, were: density 1% low and 5% (45 cases); Young's modulus 18% low and 21% (29 cases); index 1% high and 3% (34 cases); dielectric constant κ 3% low and 37% (76 cases); Tauc gap 13% low and 23% (31 cases, and 1 with no value). Over amorphous materials of all sorts, they were 1% high and 2% for 50 bond lengths, and 1% high and 13% for 53 coordination numbers. No formation energy or thermal conductivity was compared.", "properties": {"density": {"bar": "met", "least_change_taken_as_resolved": "12%"}, "Young's modulus": {"bar": "missed, with an error in a change of 21% (23% among films), against a bar of 11% and 64% for predicting no change", "least_change_taken_as_resolved": "26%"}, "refractive index": {"bar": "missed, with an error in a change of 4.1% among films, against a bar of 3.5% and 19% for predicting no change", "least_change_taken_as_resolved": "7%"}, "dielectric constant κ": {"bar": "missed, with an error in a change of 37% (45% among films), against a bar of 15% and 90% for predicting no change", "least_change_taken_as_resolved": "57%"}, "Tauc gap": {"bar": "missed, with an error in a change of 23%, against a bar of 9% and 39% for predicting no change", "least_change_taken_as_resolved": "26%"}, "mean bond length": {"bar": "missed, with an error in a change of 2.7% among films, against a bar of 2% and 22% for predicting no change", "least_change_taken_as_resolved": "4%"}, "mean coordination number": {"bar": "missed, with an error in a change of 13% (15% among films), against a bar of 10% and 69% for predicting no change", "least_change_taken_as_resolved": "17%"}}}, "known_limit": "In the comparison with measurements, five of nine films with much La or Zr had a calculated κ of 1.6 to 1.8 times the measured one, though two of LaLuO₃ had a third too little. So a rise in κ that comes from adding either may not be real.", "atoms_in_the_cell": {"O": 67, "Y": 14, "Zr": 23}, "density_g_per_cm3": 5.289, "youngs_modulus_gpa": 135.177, "mean_coordination": 6.432, "mean_bond_length_angstrom": 2.196, "formation_energy_ev_per_atom": -3.735, "bulk_modulus_gpa": 121.274, "shear_modulus_gpa": 51.428, "failures": [], "structure_from_the_learned_potential": {"cubic_cell_side_angstrom": 11.17, "positions_angstrom": {"O": [[4.7, 4.396, 8.503], [11.133, 3.036, 6.512], [11.056, 8.261, 3.564], [6.408, 2.204, 0.857], [1.468, 9.443, 8.686], [4.815, 5.764, 0.847], [2.211, 1.694, 8.352], [10.873, 0.121, 10.254], [4.24, 2.347, 4.205], [3.142, 6.257, 9.625], [6.993, 8.558, 10.424], [6.362, 2.511, 7.887], [4.198, 3.363, 1.909], [1.314, 6.367, 4.535], [11.029, 8.727, 6.572], [10.949, 0.454, 1.882], [1.258, 5.916, 0.536], [10.354, 2.473, 3.788], [7.878, 1.122, 5.995], [9.196, 3.286, 1.235], [7.03, 0.032, 2.79], [5.246, 5.302, 3.62], [8.332, 10.874, 0.604], [5.415, 10.872, 0.969], [1.536, 1.025, 5.281], [9.239, 10.981, 4.187], [10.613, 5.713, 2.666], [8.855, 3.693, 8.33], [8.21, 1.825, 10.066], [2.826, 8.197, 2.738], [7.077, 4.914, 10.375], [9.006, 8.421, 1.286], [7.234, 11.039, 8.764], [5.215, 6.539, 6.914], [3.265, 0.391, 2.934], [3.984, 1.926, 6.636], [8.765, 7.255, 5.159], [5.338, 8.313, 1.447], [10.665, 6.475, 8.736], [7.819, 6.899, 8.115], [3.175, 3.175, 10.344], [1.344, 3.183, 1.243], [10.891, 3.614, 10.105], [9.563, 5.574, 0.003], [6.996, 4.468, 5.914], [0.93, 8.741, 1.044], [2.802, 5.609, 2.514], [6.637, 9.189, 6.276], [7.506, 8.778, 3.428], [6.789, 2.635, 3.351], [4.044, 10.464, 6.954], [7.715, 5.995, 2.874], [3.418, 4.414, 5.936], [2.673, 7.475, 6.775], [4.998, 7.816, 4.487], [4.913, 0.843, 9.649], [3.327, 8.739, 10.677], [10.248, 5.48, 6.426], [4.992, 8.673, 8.519], [10.521, 8.751, 10.206], [10.029, 0.598, 7.642], [2.813, 9.495, 5.047], [1.646, 3.458, 4.291], [2.464, 0.183, 11.054], [9.05, 9.026, 8.191], [5.523, 0.277, 4.684], [1.705, 4.443, 7.839]], "Y": [[3.371, 10.392, 9.129], [4.984, 7.415, 10.467], [1.312, 1.658, 2.921], [8.844, 1.409, 2.454], [6.099, 2.511, 5.573], [10.37, 1.071, 5.525], [1.288, 1.827, 10.395], [10.945, 4.534, 4.622], [8.883, 7.332, 10.232], [3.217, 9.963, 1.327], [1.403, 7.681, 10.133], [6.463, 4.367, 1.853], [6.755, 4.877, 8.013], [6.677, 6.375, 5.019]], "Zr": [[10.859, 4.497, 8.13], [4.447, 7.038, 2.711], [4.264, 2.432, 8.667], [10.776, 10.092, 8.597], [10.905, 4.496, 1.01], [3.531, 0.28, 5.231], [8.182, 1.549, 8.017], [9.59, 7.311, 7.014], [8.646, 3.743, 10.451], [4.423, 8.532, 6.347], [10.472, 10.065, 0.678], [3.515, 4.192, 3.89], [6.627, 0.685, 10.74], [1.299, 8.201, 5.294], [9.112, 7.414, 3.136], [3.414, 5.712, 7.625], [2.034, 2.834, 6.473], [1.168, 7.084, 2.401], [5.299, 1.379, 2.561], [6.985, 9.113, 8.3], [7.081, 9.464, 1.543], [3.132, 4.582, 0.544], [7.376, 10.484, 4.73]]}}, "structure_relaxed_by_dft": {"cubic_cell_side_angstrom": 11.15, "positions_angstrom": {"O": [[4.693, 4.385, 8.492], [11.107, 3.034, 6.502], [11.042, 8.251, 3.575], [6.395, 2.209, 0.844], [1.475, 9.425, 8.663], [4.811, 5.752, 0.851], [2.204, 1.692, 8.337], [10.854, 0.127, 10.226], [4.216, 2.326, 4.203], [3.135, 6.196, 9.654], [6.977, 8.569, 10.42], [6.348, 2.508, 7.871], [4.185, 3.352, 1.91], [1.318, 6.343, 4.526], [10.995, 8.738, 6.561], [10.941, 0.475, 1.858], [1.245, 5.907, 0.532], [10.339, 2.479, 3.768], [7.87, 1.131, 5.97], [9.138, 3.301, 1.243], [7.018, 0.032, 2.783], [5.239, 5.292, 3.624], [8.338, 10.864, 0.612], [5.397, 10.856, 0.967], [1.531, 1.026, 5.265], [9.234, 10.955, 4.171], [10.594, 5.711, 2.661], [8.829, 3.697, 8.311], [8.198, 1.823, 10.046], [2.82, 8.184, 2.75], [7.053, 4.932, 10.359], [8.995, 8.4, 1.285], [7.227, 11.023, 8.744], [5.207, 6.519, 6.901], [3.256, 0.386, 2.922], [3.978, 1.913, 6.625], [8.754, 7.242, 5.155], [5.332, 8.3, 1.448], [10.652, 6.468, 8.723], [7.793, 6.905, 8.102], [3.181, 3.152, 10.335], [1.334, 3.179, 1.226], [10.855, 3.6, 10.091], [9.547, 5.565, 11.139], [6.988, 4.46, 5.899], [0.929, 8.726, 1.046], [2.796, 5.604, 2.499], [6.625, 9.158, 6.26], [7.492, 8.76, 3.423], [6.767, 2.629, 3.343], [4.046, 10.444, 6.95], [7.712, 5.977, 2.87], [3.42, 4.4, 5.926], [2.657, 7.457, 6.786], [4.987, 7.806, 4.478], [4.907, 0.829, 9.628], [3.324, 8.705, 10.658], [10.231, 5.473, 6.42], [4.981, 8.636, 8.503], [10.507, 8.743, 10.185], [10.014, 0.602, 7.618], [2.809, 9.474, 5.045], [1.641, 3.458, 4.283], [2.457, 0.168, 11.03], [9.031, 9.016, 8.184], [5.517, 0.27, 4.683], [1.708, 4.424, 7.835]], "Y": [[3.374, 10.358, 9.116], [4.987, 7.386, 10.453], [1.314, 1.657, 2.909], [8.822, 1.414, 2.442], [6.083, 2.509, 5.561], [10.359, 1.068, 5.506], [1.28, 1.815, 10.384], [10.915, 4.532, 4.612], [8.868, 7.327, 10.219], [3.208, 9.935, 1.331], [1.398, 7.662, 10.111], [6.467, 4.353, 1.848], [6.738, 4.873, 7.999], [6.669, 6.372, 5.014]], "Zr": [[10.841, 4.478, 8.111], [4.44, 7.021, 2.707], [4.256, 2.419, 8.656], [10.759, 10.075, 8.567], [10.877, 4.487, 1.009], [3.531, 0.28, 5.22], [8.173, 1.548, 7.995], [9.573, 7.303, 7.01], [8.623, 3.746, 10.429], [4.416, 8.512, 6.337], [10.445, 10.058, 0.671], [3.51, 4.177, 3.865], [6.625, 0.679, 10.716], [1.299, 8.181, 5.293], [9.107, 7.407, 3.138], [3.407, 5.689, 7.614], [2.038, 2.829, 6.459], [1.17, 7.076, 2.394], [5.273, 1.383, 2.541], [6.97, 9.09, 8.286], [7.067, 9.447, 1.538], [3.113, 4.598, 0.51], [7.363, 10.462, 4.72]]}}, "run_times": ["melt and quench on the learned potential PET-MAD-S 1.6 (with VASP's single points, to correct its pressure), 6 runs (96 to 104 atoms): 6,160 to 12,241 s each on 4 vCPUs (AMD EPYC).", "r²SCAN+rVV10 relaxation in VASP, 6 runs (96 to 104 atoms): 236 to 1,104 s each on 16 vCPUs (AMD EPYC, Intel Xeon).", "r²SCAN response to a field in VASP, 4 runs (96 to 104 atoms): 1,130 to 1,966 s each on 16 vCPUs (AMD EPYC, Intel Xeon).", "r²SCAN+rVV10 force constants in VASP, 4 runs (96 to 104 atoms): 415 to 755 s each on 16 vCPUs (AMD EPYC, Intel Xeon).", "r²SCAN+rVV10 elastic constants in VASP, with no result: 989 s on 16 vCPUs (AMD EPYC).", "HSE06 levels in VASP, 4 runs (96 to 104 atoms): 191 to 276 s each on 16 vCPUs (AMD EPYC, Intel Xeon).", "r²SCAN optical spectrum in VASP, 4 runs (96 to 104 atoms): 587 to 1,129 s each on 16 vCPUs (AMD EPYC, Intel Xeon).", "r²SCAN+rVV10 elastic constants in VASP, 5 runs (96 to 104 atoms): 624 to 1,290 s each on 16 vCPUs (AMD EPYC, Intel Xeon)."]}